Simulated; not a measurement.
{"formula": "Rb2HAsO4·2H2O", "space_group": "P2_1/c", "property": "effective masses", "method": {"name": "r²SCAN without spin–orbit coupling or phonons, as the bare bands' conductivity masses, averaged over each edge's carriers at 300 K", "program": "The DFT code and BoltzTraP2 26.3.1", "known_error": "We have no test on bands as narrow as its holes', whose masses depend strongly on the functional, and whose real carriers often hop as small polarons, while in our tests the electrons' masses of 12 semiconductors were 8% off HSE06's."}, "notes": ["A carrier's mass is the harmonic mean over directions.", "The distance to the next band is the least at one k-point, among the states within 0.1 eV of the edge.", "A density-of-states mass gives the effective density of states at 300 K, and can lie under the conductivity mass where a band isn't parabolic.", "Values are capped at 50 mₑ. A heavier mass is only rough, and the interpolation's noise can make it far too light.", "Coordinates of k are in the reciprocal axes of the conventional cell.", "The remaining notes are on the crystal's structure and ground state.", "The gap in r²SCAN is typically 20 to 30% too narrow, by our tests."], "values": {"electron_mass_mₑ": 0.52, "electron_masses_by_direction_mₑ": {"along b": 0.53, "across that direction": 0.51}, "electron_density_of_states_mass_mₑ": 0.51, "effective_density_of_conduction_states_at_300_K_per_cm3": 9.2e+18, "conduction_bottom_at": "Γ", "distance_to_the_next_conduction_band_eV": 0.63, "hole_mass_mₑ": 37, "hole_masses_by_direction_mₑ": {"at 3° from the normal to the bc plane": 20, "at 3° from c": "over 50", "along b": "over 50"}, "hole_density_of_states_mass_mₑ": 19, "effective_density_of_valence_states_at_300_K_per_cm3": 2.1e+21, "valence_top_at": "near k = (0.52, 0, −0.37)", "distance_to_the_next_valence_band_eV": 0.0}, "structure": {"cell": {"a": 7.668, "b": 13.742, "c": 7.974, "beta": 119.25}, "sites": [["Rb", "4e", 0.2411, 0.2356, 0.2519], ["Rb", "4e", 0.2461, 0.5801, 0.757], ["H", "4e", 0.1722, 0.0315, 0.8844], ["H", "4e", 0.1605, 0.0853, 0.4534], ["H", "4e", 0.2726, 0.734, 0.4981], ["H", "4e", 0.3494, 0.0832, 0.0624], ["H", "4e", 0.3374, 0.0335, 0.6272], ["As", "4e", 0.2418, 0.6408, 0.2412], ["O", "4e", 0.0679, 0.572, 0.2539], ["O", "4e", 0.1344, 0.7241, 0.0656], ["O", "4e", 0.2067, 0.0897, 0.967], ["O", "4e", 0.3018, 0.0943, 0.5517], ["O", "4e", 0.3701, 0.7045, 0.4585], ["O", "4e", 0.4219, 0.5786, 0.2264]], "relaxed_in": "r²SCAN", "starting_structure": "a measured one from the Crystallography Open Database"}, "ground_state": {"method": "r²SCAN", "program": "dft", "energy_above_hull_meV_per_atom": 0, "magnetic_order": "none"}, "notes_on_the_results": {"notes": ["Holes, whose edge lies at a point near k = (0.52, 0, −0.37): 19.9 mₑ at 3° from the normal to the bc plane, 53 at 3° from c and 87 along b, with a harmonic mean of 37.2. Their density-of-states mass, with all bands and valleys, is 19.2 mₑ. At the edge's own wavevector, the next band lies 0.02 eV lower. Among the states within 0.1 eV of the edge, that vertical distance falls to zero."]}, "run_times": {"this_property": ["r²SCAN single point with band energies, 7 runs (56 atoms, 18 k-points): from 13 s (bands at 1 k-point) to 98 s (bands at 320 k-points) on 16 vCPUs (AMD EPYC), summing to 6.0 min.", "BoltzTraP2, band interpolation and Boltzmann transport (56 atoms, 14 bands, 367 irreducible k-points): 18 s on 4 vCPUs (AMD EPYC).", "Together these used 98 vCPU-minutes."]}}